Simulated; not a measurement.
{"formula": "Rb2MnBrCl5", "space_group": "I4mm", "property": "altermagnetism and spin splitting", "method": {"name": "r²SCAN+U+rVV10 (U = 1.7 eV on Mn)", "program": "dft", "known_error": "Its classing of a given order agreed with a second analysis for all 137 antiferromagnets in our tests, so it is as sure as the calculated order and structure."}, "notes": ["In the calculated order, spins are opposed in all of the Mn–Mn pairs at 6.96 Å and in none at 7.00 Å. The real crystal's pattern can be another.", "The remaining notes are on the crystal's structure and ground state.", "In our tests on five chlorides and bromides, the gap in r²SCAN with a U was up to 1.5 eV too narrow.", "r²SCAN+U+rVV10 can choose the wrong magnetic order, or give one to a crystal that really has none."], "values": {"is_altermagnet": false, "largest_spin_moment_within_a_sphere_μB": 3.22}, "structure": {"cell": {"a": 7.002, "c": 9.784}, "sites": [["Rb", "4b", 0, 0.5, 0], ["Mn", "2a", 0, 0, 0.2479], ["Br", "2a", 0, 0, 0.4996], ["Cl", "2a", 0, 0, 0.0123], ["Cl", "8c", 0.2316, 0.2316, 0.2504]], "relaxed_in": "r²SCAN+U+rVV10 (U = 1.7 eV on Mn)", "starting_structure": "a calculated one from the Alexandria database"}, "ground_state": {"method": "r²SCAN+U+rVV10", "program": "dft", "energy_above_hull_meV_per_atom": 21, "magnetic_order": "antiferromagnetic"}, "notes_on_the_results": {"notes": ["It isn't an altermagnet, since a translation takes one spin's atoms to the other's, which makes the two spins' bands the same at every k-point. None of the orders that were searched is one."]}}